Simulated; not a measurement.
{"formula": "PtPb", "space_group": "P6_3/mmc", "property": "relaxed structure and ground state", "method": {"name": "B3LYP", "program": "dft", "in_general": "The crystal is relaxed with density functional theory in a plane-wave PAW code, using B3LYP, a hybrid functional that was fitted to molecules, with a fifth of exact exchange, with spin. DFT starts from a learned potential's guess (PET-MAD or PET-OMat) where that lies near the starting structure, and from the starting structure too where the guess goes far. A few collinear magnetic orders are tried wherever a moment survives, and the relaxation keeps the starting symmetry unless such an order lowers it. All this is at 0 K, for perfectly ordered crystals, without zero-point energy, spin–orbit coupling, a Hubbard U or long-range dispersion forces. Here r²SCAN relaxes each crystal first and searches its magnetic orders. B3LYP then relaxes it again on a coarser k-mesh, and its energy is corrected to the usual mesh by the change that r²SCAN shows between the two. In HSE06, where we tested it, that leaves an error of about 2 meV per atom in an insulator, and up to 20 in a metal. Where both functionals give a crystal no moments and a gap of over 0.15 eV, and r²SCAN shows that the coarser mesh displaces its structure, that is corrected in the same way."}, "notes": ["B3LYP began from r²SCAN's result, and ran on a coarser k-mesh. Its energy is corrected to the usual mesh by the change that r²SCAN shows between the two, which in a metal leaves it uncertain by 5 to 20 meV per atom."], "structure": {"cell": {"a": 4.423, "c": 5.618}, "sites": [["Pt", "2a", 0, 0, 0], ["Pb", "2c", "1/3", "2/3", 0.25]], "relaxed_in": "B3LYP", "starting_structure": "a calculated one from the Materials Project", "before_relaxation": {"space_group": "P6_3/mmc", "cell": {"a": 4.327, "c": 5.525}, "sites": [["Pt", "2a", 0, 0, 0], ["Pb", "2c", "1/3", "2/3", 0.25]]}}, "values": {"volume_Å3_per_atom": 23.8, "density_g_per_cm3": 14.04, "formation_energy_eV_per_atom": -0.413, "band_gap_eV": 0.0, "magnetic_order": "none"}, "notes_on_the_results": {"notes": ["Relaxed PtPb: space group P6_3/mmc, 4 atoms in the primitive cell, 23.80 Å³ per atom, 14.04 g/cm³", "Neighbours: Pt has 2 Pt at 2.81 Å and 6 Pb at 2.91 Å. Pb has 6 Pt at 2.91 Å. The shortest Pb–Pb distance is 3.80 Å.", "Formation energy: −0.413 eV per atom, from fcc Pt (space group Fm-3m, ferromagnetic in the lowest state that our search found in B3LYP, unlike the real metal) and fcc Pb (space group Fm-3m).", "Magnetism: no moments. No lower state with moments came from a search in r²SCAN, or from a start with high spins in B3LYP.", "r²SCAN had relaxed the crystal to 22.32 Å³ per atom.", "Band gap (B3LYP): none, so it is a metal."]}, "run_times": {"this_calculation": ["r²SCAN single point, 6 runs (4 atoms): from 4 s (448 k-points, spin-polarised, light settings) to 14 s (2,700 k-points) on 4 vCPUs, summing to 39 s.", "r²SCAN relaxation, 2 runs (4 atoms, 4 steps): 5 s (567 k-points) and 9 s (2,700 k-points) on 4 vCPUs (AMD EPYC).", "B3LYP single point, 3 runs (4 atoms, 294 k-points): from 36 s to 85 s (both of those: spin-polarised) on 16 vCPUs, summing to 2.8 min.", "B3LYP relaxation (4 atoms, 294 k-points, 5 steps): 2.0 min on 16 vCPUs (Intel Xeon).", "Together these used 80 vCPU-minutes."]}}